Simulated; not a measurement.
{"formula": "V2Se9", "space_group": "C2/c", "property": "lattice thermal conductivity", "of": {"temperature_K": 300}, "method": {"name": "the phonons' Boltzmann equation with three-phonon, four-phonon and isotope scattering but none by spins, and wave-like tunnelling between branches, on forces from r²SCAN+rVV10", "program": "The DFT code, phono3py 4.13 and FourPhonon 1.3, with our own scripts for the force constants", "known_error": "In our test of r²SCAN+rVV10 near 300 K on 14 crystals of layers or chains, and none of molecules, it was typically a factor of 1.4 from the measured value, and mostly too high. None of those was a metal or a magnet, or held hydrogen."}, "notes": ["The conductivity is a mean over directions, for the perfect lattice as it is at 0 K, whether or not that survives to this temperature.", "The force constants were fitted to the forces in 36 randomly displaced supercells, with Born charges found by perturbation theory with PBEsol+U, on the crystal as relaxed in that, with a U of 2.4 eV on V.", "Across weak bonds the value is the least sure: in three layered crystals, other random supercells moved it by 11 to 24%, and the ratio of the best direction to the worst by up to 37%.", "The forces are those of the antiferromagnetic state that was calculated, at 0 K. Heat that the spins carry is left out, and so is their scattering of phonons. That scattering would lower the lattice's part, above all where the spins are disordered. In our test at 300 K, MnF₂, MnO and MnTe, and NiO and Fe₂O₃ with a U, came out at 0.7 to 1.4 times their measured conductivities, but Cr₂O₃ at 3.4 times.", "The strongest bonds set the cubic forces' share, which says little of a loosely held atom.", "The carriers' medians are weighted by the heat that each mode carries, and that of the free path needn't be the product of the other two. These medians follow whichever modes still carry the heat, so more scattering can raise them.", "The carriers' speed along a direction is only its part that way, and the figures that name no direction are of the mean.", "Branches are counted from the lowest at each wavevector.", "The phonons' mesh has 350 wavevectors, and a listed mode's share of the heat is that of all its equivalent wavevectors together. The modes nearest Γ also stand for the longer waves that the mesh misses, so their shares, and those of the lowest frequencies, depend on the mesh.", "Tunnelling between branches is in the conductivity, and is left out of the shares of the heat and of the medians.", "The grains' walls are taken to scatter every phonon. The values by axis within one grain have the bulk crystal's tunnelling.", "An element's sites are numbered in the order in which the structure lists them.", "The heat capacity and the diffusivity too are the vibrations' alone.", "Wavevectors q are in the reciprocal axes of the conventional cell.", "The remaining notes are on the crystal's structure and ground state.", "Without a U, the gap in r²SCAN+rVV10 of a compound with moments on an open d shell can be several times too narrow.", "r²SCAN+rVV10 can choose the wrong magnetic order, or give one to a crystal that really has none."], "values": {"conductivity_W_per_m_K": 1.4, "conductivity_by_axis_W_per_m_K": {"a": 2.1, "b": 0.42, "c": 1.6}, "principal_conductivities_W_per_m_K": [0.42, 0.76, 3.1], "isotopically_pure_conductivity_W_per_m_K": 1.5, "conductivity_in_100_nm_grains_W_per_m_K": 1.1, "conductivity_by_axis_within_one_100_nm_grain_W_per_m_K": {"a": 1.7, "b": 0.31, "c": 1.3}, "frequency_below_which_heat_is_carried_in_100_nm_grains_cm-1": {"50%": 36, "90%": 71}, "percent_of_heat_by_the_lowest_three_branches_in_100_nm_grains": 44, "lattice_thermal_diffusivity_mm2_per_s": 0.92, "isochoric_heat_capacity_MJ_per_m3_K": 1.57, "heat_carriers": {"median_free_path_nm": 20, "median_speed_km_per_s": 1.6, "median_lifetime_ps": 12, "percent_of_heat_capacity_that_carries_half_the_heat": 1.5}, "heat_carriers_along_the_best_direction": {"median_speed_km_per_s": 1.6, "median_lifetime_ps": 9.7, "percent_of_heat_capacity_that_carries_half_the_heat": 1.3}, "heat_carriers_along_the_worst_direction": {"median_speed_km_per_s": 1.0, "median_lifetime_ps": 19, "percent_of_heat_capacity_that_carries_half_the_heat": 0.15}, "frequency_below_which_heat_is_carried_cm-1": {"50%": 32, "90%": 68}, "percent_of_heat_by_frequency_cm-1": {"0 to 20": 25, "20 to 30": 22, "30 to 40": 16, "40 to 50": 11, "50 to 60": 10, "60 to 70": 8, "70 to 80": 3, "80 to 90": 1, "over 90": 4}, "percent_of_heat_by_branch": {"1": 16, "2": 20, "3": 15, "4": 8, "5": 6, "6": 3, "7 to 66": 32}, "modes_that_carry_the_most_heat": [{"branch": 3, "at": "q = (0, 0, 1/7)", "equivalent_wavevectors": 2, "frequency_cm-1": 19, "speed_km_per_s": 3.3, "lifetime_ps": 45, "percent_of_heat": 3.1}, {"branch": 3, "at": "q = (1/5, 0, 0)", "equivalent_wavevectors": 2, "frequency_cm-1": 21, "speed_km_per_s": 3.5, "lifetime_ps": 30, "percent_of_heat": 2.5}, {"branch": 3, "at": "q = (0, 1/5, 1/7)", "equivalent_wavevectors": 4, "frequency_cm-1": 19, "speed_km_per_s": 2.7, "lifetime_ps": 19, "percent_of_heat": 1.5}, {"branch": 3, "at": "q = (1/5, 1/5, 0)", "equivalent_wavevectors": 4, "frequency_cm-1": 22, "speed_km_per_s": 2.5, "lifetime_ps": 16, "percent_of_heat": 1.1}, {"branch": 3, "at": "q = (0, 1/5, 0)", "equivalent_wavevectors": 2, "frequency_cm-1": 13, "speed_km_per_s": 2.3, "lifetime_ps": 37, "percent_of_heat": 1.1}, {"branch": 4, "at": "q = (1/5, 1/5, 1/7)", "equivalent_wavevectors": 4, "frequency_cm-1": 34, "speed_km_per_s": 3.2, "lifetime_ps": 10, "percent_of_heat": 1.0}, {"branch": 2, "at": "q = (0, 1/5, 1/7)", "equivalent_wavevectors": 4, "frequency_cm-1": 12, "speed_km_per_s": 1.6, "lifetime_ps": 36, "percent_of_heat": 0.9}, {"branch": 2, "at": "q = (0, 0, 1/7)", "equivalent_wavevectors": 2, "frequency_cm-1": 11, "speed_km_per_s": 1.8, "lifetime_ps": 46, "percent_of_heat": 0.9}], "heat_capacity_weighted_anharmonic_linewidth_percent_of_frequency": 2.2, "cubic_forces_at_classical_thermal_displacements_percent_of_harmonic": 18, "four_phonon_percent_of_heat_carrying_phonons_scattering": 12, "tunnelling_percent_of_conductivity": 8}, "structure": {"cell": {"a": 10.705, "b": 12.462, "c": 8.146, "beta": 94.73}, "sites": [["V", "8f", 0.1261, 0.2328, 0.4117], ["Se", "4e", 0, 0.0852, 0.25], ["Se", "8f", 0.0599, 0.1512, 0.9609], ["Se", "8f", 0.1011, 0.3109, 0.1093], ["Se", "8f", 0.1658, 0.341, 0.676], ["Se", "8f", 0.2396, 0.4139, 0.4441]], "relaxed_in": "r²SCAN+rVV10", "starting_structure": "a calculated one from the Materials Project"}, "ground_state": {"method": "r²SCAN+rVV10", "program": "dft", "energy_above_hull_meV_per_atom": 0, "magnetic_order": "antiferromagnetic"}, "notes_on_the_results": {"notes": ["The direction of the lowest principal value lies along b.", "The conductivity would be 15% higher without four-phonon scattering, and 2% lower in the relaxation-time approximation.", "Our own correction for the longest sound waves, which phono3py's mesh samples poorly, gives 9% of the conductivity.", "Tunnelling isn't calculated again for the mean values without four-phonon scattering, with one isotope of each element and in grains, but is held at 0.12 W/(m K).", "By the fitted force constants, the lowest optical mode at Γ is 18 cm⁻¹, with 100% of its kinetic energy on Se (32% on Se2 and 25% on Se4); and the lowest mode of the waves that double the cell, at the zone-boundary point q = (1, 0, 0), is 15 cm⁻¹, with 88% of its kinetic energy on Se (20% on Se2 and 19% on Se3) and 12% on V. Under 40 cm⁻¹ the fit can be off by tens of cm⁻¹, and can hide a weak instability.", "A separate calculation of its harmonic spectrum, by frozen waves, found no imaginary mode at its own wavevectors."]}, "run_times": {"this_property": ["Drawing of randomly displaced supercells: 2 s on 4 vCPUs (AMD EPYC).", "r²SCAN+rVV10 single point, 38 runs (spin-polarised): from 86 s (176 atoms, 1 k-point) to 6.8 min (220 atoms, 2 k-points) on 16 vCPUs (AMD EPYC), summing to 2.0 h.", "r²SCAN+rVV10 single point, 2 runs (220 atoms, 2×2×2 k-mesh, spin-polarised): 8.0 to 14 min each on 32 vCPUs (Intel Xeon).", "PBEsol+U single point, 3 runs (44 atoms, spin-polarised): from 20 s (12 k-points) to 48 s (48 k-points) on 16 vCPUs (AMD EPYC), summing to 92 s.", "PBEsol+U search for the lowest filling of the orbitals (44 atoms, 4 k-points, spin-polarised, light settings): 1.8 min on 4 vCPUs (AMD EPYC).", "PBEsol+U relaxation, 2 runs (44 atoms, spin-polarised): 50 s (45 k-points, 2 steps) and 2.1 min (24 k-points, 9 steps) on 16 vCPUs (AMD EPYC).", "PBEsol+U single point with band energies, 3 runs (44 atoms, 45 k-points, spin-polarised): from 46 s (bands at 10 k-points) to 3.5 min (bands at 77 k-points) on 16 vCPUs (AMD EPYC), summing to 6.7 min.", "PBEsol+U DFPT permittivity and Born charges with their ground state (44 atoms, 24 k-points, spin-polarised): 4.9 h on 32 vCPUs (Intel Xeon).", "phono3py and FourPhonon, phonon Boltzmann transport with three-phonon scattering and randomly sampled four-phonon processes, after a fit of force constants to given forces (22 atoms, 350 three-phonon q-points): 8.2 min on 16 vCPUs (Intel Xeon).", "Together these used 207 vCPU-hours."]}}